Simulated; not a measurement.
{"formula": "Hf2ON2", "space_group": "I4/mmm", "property": "vacancy", "of": {"defect": "N vacancy", "charge": 0}, "method": {"name": "r²SCAN supercell, relaxed in a fixed cell", "program": "dft", "known_error": "In 25 pure metals the vacancy's energy was 0.3 eV from the measured one on average and up to 1.1 eV off, and five vacancies other than O's in compounds with a gap were 0.2 to 1.1 eV too low; no alloy or metallic compound was checked, and of magnetic compounds only two oxides, whose O vacancies were 0.3 and 0.9 eV too high."}, "notes": ["It is in a supercell of 60 atoms that repeats every 10.9 Å.", "In the compound the chemical potential of N is at most its element's, and wherever it is lower, the vacancy costs less by as much.", "This functional tends to spread electrons that may really be localised, with a distortion and a deep level, and no starting structure was made to localise a single one.", "Only the neutral defect was calculated, though in a crystal with a gap a charged one may cost less.", "The values leave out spin–orbit coupling.", "The remaining notes are on the crystal's structure and ground state.", "The gap in r²SCAN is typically 20 to 30% too narrow, by our tests."], "caution": "Some of these results are doubtful; see the notes after them.", "structure": {"cell": {"a": 3.991, "c": 10.852}, "sites": [["Hf", "4e", 0, 0, 0.179], ["O", "2a", 0, 0, 0], ["N", "4d", 0, 0.5, 0.25]], "relaxed_in": "r²SCAN", "starting_structure": "a calculated one from the Open Quantum Materials Database"}, "values": {"formation_energy_with_its_atom_put_in_its_element_eV": 4.5, "the_same_with_no_atom_moved_eV": 4.99, "element_as": "N₂ molecules", "change_of_net_moment_muB": null}, "ground_state": {"method": "r²SCAN", "program": "dft", "energy_above_hull_meV_per_atom": 46, "magnetic_order": "none"}, "notes_on_the_results": {"notes": ["Relaxing moves the nearest atoms: 4 Hf by 0.06 Å outwards.", "It has no moment in this cell, where both spins share an odd number of electrons equally, though a lone vacancy would have at least one unpaired. The crystal's gap in r²SCAN is 2.35 eV, and the vacancy leaves 2.0 electrons in it, about 0.8 eV above the valence band, and 1.0 electrons in the conduction band or near it. Electrons or holes crowd the band of so small a cell, and an estimate of that, 0.19 eV, has been taken off the energy. Even so, the vacancy's energy can lie 0.5 eV from a lone one's.", "A learned potential (PET-OMat) gave DFT its first guess, and found no other low minimum by pushing the atoms around this vacancy.", "The remaining notes are on the crystal's structure and ground state.", "The crystal's relaxation began in space group C2/m with 5 atoms in the primitive cell, and ended within 0.03 Å of the higher symmetry of space group I4/mmm.", "The crystal lies 46 meV per atom above another structure of this formula, one from the Materials Project in space group P1."]}, "run_times": {"this_property": ["The learned potential PET-OMat, relaxations of a supercell with a vacancy (59 atoms, 1 defect position): 45 s on 16 vCPUs (AMD EPYC).", "r²SCAN relaxation in a fixed cell, 2 runs (8 k-points): 24 s (60 atoms, 5 steps) and 26 s (59 atoms, 6 steps) on 16 vCPUs (AMD EPYC).", "r²SCAN single point, 3 runs (59 atoms): from 25 s (16 k-points) to 42 s (8 k-points, spin-polarised) on 16 vCPUs (AMD EPYC), summing to 99 s.", "r²SCAN single point, 3 runs: from 6 s (5 atoms, 96 k-points) to 56 s (59 atoms, 8 k-points) on 4 vCPUs (AMD EPYC), summing to 69 s.", "Together these used 56 vCPU-minutes.", "Its runs, timed or not, include those on the perfect crystal, but not any shared ones behind its element's energy."]}}